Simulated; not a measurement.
{"formula": "Ba6NiIn2", "space_group": "P2_1/c", "property": "magnetic ground state among collinear orders", "method": {"name": "r²SCAN", "program": "dft", "known_error": "On metals with no moment on V to Ni or in an f shell in our tests, it told rightly whether a magnet has a net moment or is an antiferromagnet in 4 of 7, gave moments to 7 of 18 that have no magnetic order, and made weak magnets' moments several times too large. Its competing phases and elements may have used any of our builds. Put on one zero, their energies agreed within 0.13 meV per atom in nine of ten, but about one magnetic run in fifty ended in another state."}, "notes": ["The moments are spins alone, and a site's is that within a sphere whose radius is about 0.4 of its atom's shortest bond.", "A label such as Ba1 counts that element's sites, in the structure's order.", "Moments that are too large can reverse the polarisation's sign, as they do in iron.", "In our tests r²SCAN made most magnetic metals' net moments too large, a few by over half. A weak moment can be several times too large, and even a large one may not be real."], "caution": "Some of these results are doubtful; see the notes after them.", "values": {"magnetic_order": "ferromagnetic", "kind_of_order_is_decided_in_this_method": true, "net_moment_μB_per_formula_unit": 2.02, "magnetisation_T": 0.056, "site_moments_μB": {"Ba1": 0.03, "Ba3": 0.03, "Ni": 0.13, "In": 0.32}, "spin_polarisation_at_fermi_level_percent": -92, "list_of_orders": [{"order": "parallel spins", "energy_meV_per_magnetic_atom": 0}, {"order": "parallel spins with another filling of the orbitals", "energy_meV_per_magnetic_atom": 11.3}, {"order": "parallel spins on In (0.2 μB on In)", "energy_meV_per_magnetic_atom": 23}, {"order": "spins opposed in all of the In–In pairs at 5.66 Å (0.2 μB on In)", "energy_meV_per_magnetic_atom": 29}]}, "structure": {"cell": {"a": 8.036, "b": 8.936, "c": 14.085, "beta": 124.19}, "sites": [["Ba", "4e", 0.1188, 0.1928, 0.4445], ["Ba", "4e", 0.2616, 0.673, 0.4476], ["Ba", "4e", 0.3519, 0.0227, 0.2484], ["Ni", "2a", 0, 0, 0], ["In", "4e", 0.2138, 0.0981, 0.7478]], "relaxed_in": "r²SCAN", "starting_structure": "a calculated one from the Alexandria database"}, "ground_state": {"method": "r²SCAN", "program": "dft", "energy_above_hull_meV_per_atom": 81}, "notes_on_the_results": {"notes": ["By their coarse meshes of k-points, the list's energies can be several meV off.", "The polarisation is averaged over about 0.1 eV, and is negative since it favours the minority spin.", "This is the lowest state found from 13 collinear starts. The list's distances and energies, per In, are from rougher runs with fewer k-points, on the structure relaxed from parallel spins. With the two compared states relaxed and with the full k-points, the best other state lies 28 meV per In higher. The list leaves out further states, from +11.7 up."]}}